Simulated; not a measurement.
{"material": "amorphous Al₄₀B₂₉Si₂₆Zr₅ oxide", "family": "silicate glasses and oxynitrides", "design": {"base": "Al", "second": "Si", "second_percent": 26, "third": "Zr", "third_percent": 5, "fourth": "B", "fourth_percent": 29, "nitrogen": 0}, "nominal_atomic_percent": {"Al": 15.07, "B": 10.92, "O": 62.34, "Si": 9.79, "Zr": 1.88}, "method": "One cell of this glass, which learned potentials quenched from the melt and DFT then relaxed. One cell's values scatter about the glass's. Springs kept the hot anions from pairing. So fast a quench leaves more disorder than a real glass has, and the composition may really crystallise or unmix. VASP then calculated the cells in r²SCAN+rVV10 at one k-point, without spin. A cell counts as relaxed if no force is over 0.15 eV/Å. A learned potential proposes how the ions follow a strain or a field, and directions in which it slides are pinned. That can leave one cell's modulus a fifth too high. The moduli are Voigt's averages, an upper bound. Neighbours are counted within 1.32 times the cation's usual distance to its three nearest anions, and their means are over the cations. The mean bond length averages each kind of bond's median. The formation energy is from the elements' crystals and molecules, whose runs had their own cutoff and k-meshes, with no correction. The electrons' responses are plain r²SCAN's. The spectrum is of independent electrons on a finer mesh, with the empty bands raised by HSE06's shift. Tauc's line is fitted where α is 30,000 to 100,000 per cm, and no gap is given where it ends well below the cells' lowest transitions. The index is at 633 nm, from ε∞ in a finite field, with that spectrum's dispersion.", "check_against_measurements": {"summary": "Against measurements on dense films and bulk glasses of oxides and oxynitrides, this method's mean error, and its root-mean-square error in a change, were: density 1% low and 5% (45 cases); Young's modulus 18% low and 21% (29 cases); index 1% high and 3% (34 cases); dielectric constant κ 3% low and 37% (76 cases); Tauc gap 13% low and 23% (31 cases, and 1 with no value). Over amorphous materials of all sorts, they were 1% high and 2% for 50 bond lengths, and 1% high and 13% for 53 coordination numbers. No formation energy or thermal conductivity was compared.", "properties": {"density": {"bar": "met", "least_change_taken_as_resolved": "12%"}, "Young's modulus": {"bar": "missed, with an error in a change of 21% (23% among films), against a bar of 11% and 64% for predicting no change", "least_change_taken_as_resolved": "26%"}, "refractive index": {"bar": "missed, with an error in a change of 4.1% among films, against a bar of 3.5% and 19% for predicting no change", "least_change_taken_as_resolved": "7%"}, "dielectric constant κ": {"bar": "missed, with an error in a change of 37% (45% among films), against a bar of 15% and 90% for predicting no change", "least_change_taken_as_resolved": "57%"}, "Tauc gap": {"bar": "missed, with an error in a change of 23%, against a bar of 9% and 39% for predicting no change", "least_change_taken_as_resolved": "26%"}, "mean bond length": {"bar": "missed, with an error in a change of 2.7% among films, against a bar of 2% and 22% for predicting no change", "least_change_taken_as_resolved": "4%"}, "mean coordination number": {"bar": "missed, with an error in a change of 13% (15% among films), against a bar of 10% and 69% for predicting no change", "least_change_taken_as_resolved": "17%"}}}, "atoms_in_the_cell": {"Al": 15, "B": 11, "O": 63, "Si": 10, "Zr": 2}, "density_g_per_cm3": 2.6, "youngs_modulus_gpa": 74.34, "mean_coordination": 4.026, "mean_bond_length_angstrom": 1.686, "formation_energy_ev_per_atom": -2.943, "static_dielectric_constant": 5.57, "refractive_index": 1.582, "tauc_gap_ev": 5.968, "bulk_modulus_gpa": 61.025, "shear_modulus_gpa": 28.659, "electronic_dielectric_constant": 2.468, "hse06_gap_between_levels_at_gamma_ev": 4.856, "failures": [], "structure_from_the_learned_potential": {"cubic_cell_side_angstrom": 10.854, "positions_angstrom": {"Al": [[0.071, 3.605, 10.659], [1.57, 1.57, 4.739], [7.622, 1.725, 2.639], [1.58, 7.882, 9.129], [9.633, 7.103, 3.54], [5.261, 5.487, 10.787], [5.826, 4.343, 8.486], [8.3, 3.757, 6.743], [0.182, 4.03, 3.117], [0.231, 8.383, 0.642], [6.6, 7.401, 8.32], [7.1, 5.192, 1.751], [9.413, 8.117, 9.516], [0.072, 5.342, 8.127], [8.499, 4.113, 9.825]], "B": [[2.567, 6.581, 0.69], [0.944, 6.569, 2.542], [1.163, 0.218, 0.203], [7.551, 1.05, 7.398], [4.369, 3.936, 2.189], [1.803, 3.295, 8.555], [3.528, 6.649, 5.468], [8.033, 9.951, 5.933], [7.522, 8.777, 3.831], [3.526, 0.056, 6.242], [3.507, 8.122, 3.281]], "O": [[8.164, 1.323, 4.23], [4.174, 8.004, 2.082], [6.353, 8.597, 3.135], [8.7, 8.554, 3.277], [7.421, 4.727, 0.12], [3.133, 2.834, 5.608], [2.272, 0.815, 10.648], [5.815, 6.03, 9.097], [7.393, 6.73, 6.932], [1.677, 3.344, 9.947], [3.965, 9.623, 6.179], [6.17, 0.936, 2.127], [10.113, 4.85, 9.67], [1.252, 10.009, 1.175], [2.84, 5.455, 5.391], [6.318, 6.811, 1.026], [10.782, 0.596, 10.682], [0.236, 5.791, 3.418], [1.752, 7.512, 0.079], [9.565, 4.99, 6.896], [3.631, 6.101, 0.078], [3.972, 7.091, 6.677], [2.333, 0.423, 5.81], [5.427, 8.748, 8.203], [5.134, 3.604, 7.095], [9.383, 2.587, 10.218], [8.241, 0.084, 10.209], [4.445, 0.969, 6.812], [5.874, 9.464, 0.681], [0.95, 3.796, 7.707], [2.514, 9.057, 3.381], [7.566, 3.987, 8.33], [0.257, 7.74, 2.37], [8.237, 5.777, 3.089], [9.505, 7.702, 0.332], [7.436, 10.543, 7.088], [9.543, 7.054, 5.297], [9.7, 7.112, 8.06], [2.997, 2.583, 8.266], [1.73, 0.779, 3.189], [7.457, 4.25, 5.325], [7.288, 9.177, 5.156], [1.387, 6.396, 8.337], [0.189, 8.887, 9.636], [9.299, 10.388, 5.708], [0.128, 3.726, 1.463], [1.583, 3.394, 3.973], [4.139, 4.121, 3.524], [7.694, 8.546, 9.165], [3.67, 3.038, 1.439], [2.088, 6.129, 1.944], [8.91, 1.294, 1.599], [3.799, 10.721, 1.839], [3.806, 7.295, 4.305], [8.477, 1.883, 6.705], [7.39, 3.528, 2.717], [4.932, 3.819, 9.915], [6.789, 1.378, 8.429], [9.659, 3.703, 4.088], [5.116, 0.742, 10.513], [2.856, 8.823, 8.463], [5.345, 4.697, 1.628], [10.778, 1.644, 5.27]], "Si": [[8.978, 6.584, 6.693], [8.208, 4.302, 3.92], [3.993, 8.568, 7.39], [5.751, 8.146, 1.72], [9.27, 1.093, 0.085], [2.338, 10.382, 2.452], [3.998, 2.514, 6.941], [5.236, 0.088, 1.179], [9.316, 1.11, 5.296], [2.934, 4.083, 4.573]], "Zr": [[6.597, 10.351, 9.324], [3.603, 2.328, 10.477]]}}, "structure_relaxed_by_dft": {"cubic_cell_side_angstrom": 10.841, "positions_angstrom": {"Al": [[0.064, 3.593, 10.644], [1.574, 1.566, 4.738], [7.605, 1.723, 2.649], [1.583, 7.89, 9.125], [9.615, 7.099, 3.524], [5.255, 5.477, 10.769], [5.823, 4.34, 8.471], [8.292, 3.757, 6.73], [0.168, 4.009, 3.116], [0.237, 8.389, 0.649], [6.601, 7.391, 8.311], [7.084, 5.189, 1.746], [9.409, 8.103, 9.506], [0.076, 5.352, 8.119], [8.484, 4.11, 9.81]], "B": [[2.575, 6.583, 0.684], [0.936, 6.56, 2.529], [1.173, 0.219, 0.186], [7.543, 1.064, 7.41], [4.359, 3.928, 2.187], [1.795, 3.293, 8.535], [3.531, 6.632, 5.468], [8.009, 9.941, 5.94], [7.503, 8.77, 3.83], [3.534, 0.047, 6.231], [3.506, 8.101, 3.274]], "O": [[8.153, 1.318, 4.237], [4.169, 7.973, 2.071], [6.338, 8.594, 3.124], [8.686, 8.552, 3.278], [7.406, 4.708, 0.122], [3.131, 2.817, 5.594], [2.296, 0.779, 10.598], [5.819, 6.022, 9.086], [7.393, 6.728, 6.92], [1.665, 3.333, 9.932], [3.979, 9.599, 6.163], [6.159, 0.93, 2.138], [10.099, 4.839, 9.653], [1.244, 10.0, 1.171], [2.832, 5.441, 5.395], [6.314, 6.8, 1.014], [10.784, 0.64, 10.682], [0.214, 5.771, 3.389], [1.769, 7.536, 0.086], [9.56, 4.985, 6.88], [3.628, 6.088, 0.064], [3.982, 7.07, 6.68], [2.34, 0.416, 5.797], [5.425, 8.728, 8.205], [5.132, 3.604, 7.079], [9.356, 2.589, 10.206], [8.245, 0.067, 10.201], [4.45, 0.959, 6.817], [5.863, 9.453, 0.672], [0.944, 3.802, 7.684], [2.513, 9.041, 3.368], [7.561, 3.991, 8.313], [0.258, 7.74, 2.375], [8.219, 5.772, 3.085], [9.508, 7.678, 0.335], [7.413, 10.54, 7.094], [9.543, 7.049, 5.282], [9.706, 7.096, 8.049], [2.992, 2.583, 8.246], [1.721, 0.785, 3.181], [7.43, 4.258, 5.327], [7.258, 9.17, 5.158], [1.398, 6.392, 8.353], [0.187, 8.896, 9.625], [9.279, 10.375, 5.716], [0.12, 3.705, 1.462], [1.57, 3.391, 3.973], [4.131, 4.108, 3.524], [7.699, 8.528, 9.149], [3.658, 3.023, 1.437], [2.088, 6.126, 1.938], [8.894, 1.297, 1.606], [3.788, 10.707, 1.834], [3.794, 7.281, 4.305], [8.474, 1.891, 6.704], [7.364, 3.521, 2.719], [4.931, 3.811, 9.898], [6.787, 1.4, 8.444], [9.632, 3.692, 4.09], [5.118, 0.752, 10.504], [2.851, 8.828, 8.441], [5.331, 4.698, 1.628], [10.774, 1.643, 5.283]], "Si": [[8.977, 6.579, 6.677], [8.181, 4.3, 3.92], [3.996, 8.552, 7.381], [5.744, 8.134, 1.707], [9.258, 1.095, 0.09], [2.327, 10.369, 2.45], [4.0, 2.507, 6.929], [5.227, 0.09, 1.179], [9.309, 1.112, 5.305], [2.924, 4.073, 4.571]], "Zr": [[6.593, 10.333, 9.315], [3.596, 2.326, 10.458]]}}, "run_times": ["melt and quench on the learned potential PET-MAD-S 1.6 (with VASP's single points, to correct its pressure), 6 runs (98 to 101 atoms): 3,332 to 8,113 s each on 4 vCPUs (AMD EPYC, Intel Xeon).", "r²SCAN+rVV10 relaxation in VASP, 6 runs (98 to 101 atoms): 227 to 404 s each on 16 vCPUs (AMD EPYC).", "r²SCAN response to a field in VASP, 4 runs (98 to 101 atoms): 1,243 to 1,605 s each on 16 vCPUs (AMD EPYC).", "r²SCAN response to a field in VASP (again, by damped steps, as the Born charges had missed their sum rule), 2 runs (101 atoms): 1,270 to 1,883 s each on 16 vCPUs (AMD EPYC).", "r²SCAN+rVV10 force constants in VASP, 4 runs (98 to 101 atoms): 279 to 633 s each on 16 vCPUs (AMD EPYC).", "r²SCAN+rVV10 elastic constants in VASP, 6 runs (98 to 101 atoms): 620 to 1,215 s each on 16 vCPUs (AMD EPYC, Intel Xeon).", "HSE06 levels in VASP, 4 runs (98 to 101 atoms): 108 to 176 s each on 16 vCPUs (AMD EPYC).", "r²SCAN optical spectrum in VASP, 4 runs (98 to 101 atoms): 580 to 905 s each on 16 vCPUs (AMD EPYC)."]}